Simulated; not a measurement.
{"formula": "CaIrO3", "space_group": "Cmcm", "property": "relaxed structure and ground state", "method": {"name": "vdW-DF2", "program": "VASP 6.6.1", "in_general": "The crystal is relaxed with density functional theory in VASP, a plane-wave PAW code, using vdW-DF2, a nonlocal van der Waals functional, with spin. DFT starts from a learned potential's guess (PET-MAD or PET-OMat) where that lies near the starting structure, and from the starting structure too where the guess goes far. A few collinear magnetic orders are tried wherever a moment survives, and the relaxation keeps the starting symmetry unless such an order lowers it. All this is at 0 K, for perfectly ordered crystals, without zero-point energy, spin–orbit coupling or a Hubbard U. VASP gives the energies, forces and stresses, and our own optimiser moves the atoms and the cell, with the stress corrected for the finite cutoff.", "caveats": ["The ground state's runs didn't search the filling of the open d or f shell, so a state of lower energy, perhaps with a gap, may have been missed."]}, "structure": {"cell": {"a": 3.258, "b": 10.075, "c": 7.465}, "sites": [["Ca", "4c", 0, 0.2503, 0.25], ["Ir", "4a", 0, 0, 0], ["O", "4c", 0, 0.9194, 0.25], ["O", "8f", 0, 0.3732, 0.5513]], "relaxed_in": "vdW-DF2", "starting_structure": "a measured one from the Crystallography Open Database", "before_relaxation": {"space_group": "Cmcm", "cell": {"a": 3.136, "b": 9.884, "c": 7.299}, "sites": [["Ca", "4c", 0, 0.2504, 0.25], ["Ir", "4a", 0, 0, 0], ["O", "4c", 0, 0.925, 0.25], ["O", "8f", 0, 0.3728, 0.5504]]}}, "values": {"volume_Å3_per_atom": 12.25, "density_g_per_cm3": 7.6, "formation_energy_eV_per_atom": -2.043, "band_gap_eV": 0.0, "magnetic_order": "antiferromagnetic", "net_spin_moment_μB_per_formula_unit": 0.0, "largest_atomic_spin_moment_μB": 0.4}, "measured": ["Measured at 293 K: a = 3.136 Å, b = 9.884 Å and c = 7.299 Å (Martin et al., American Mineralogist, 2007; COD 9010357). The relaxed volume is 8.3% larger. In the measured cell, the relaxed fractional coordinates put every atom within 0.06 Å of its measured place."], "notes_on_the_results": {"notes": ["Relaxed CaIrO₃: space group Cmcm, 10 atoms in the primitive cell, 12.25 Å³ per atom, 7.60 g/cm³", "Neighbours: Ca has 8 O (2 at 2.36, 4 at 2.53 and 2 at 2.57 Å). Ir has 6 O (2 at 2.04 and 4 at 2.11 Å) [IrO₆ octahedron, angles 79 to 101°]. O1 has 2 Ir at 2.04 Å (133° apart) and 2 Ca at 2.36 Å. O2 has 2 Ir at 2.11 Å (101° apart) and 3 Ca (2 at 2.53 and 1 at 2.57 Å). The shortest Ca–Ir distance is 3.14 Å, Ca–Ca 3.26 Å and Ir–Ir 3.26 Å.", "Formation energy: −2.043 eV per atom, from fcc Ca (space group Fm-3m), fcc Ir (space group Fm-3m) and O₂ molecules.", "Magnetism: undecided, since the lowest states are too close to rank with confidence. One has a net moment of 1.0 μB per formula unit, and the results here are for another, which is antiferromagnetic, with no net moment. Spins are parallel out to 3.26 Å, and opposed in half of the Ir–Ir pairs at 3.73 Å and in half at 4.95 Å. The spins form (001) layers 3.7 Å apart, two up and two down. The moments within atomic spheres, whose radii are about 0.4 of each atom's shortest bond and so grow with it, are Ir ±0.40; O1 ±0.13 and 0.00; O2 ±0.08 μB.", "This is the lowest state found from 11 collinear starts. On the structure relaxed from parallel spins, rougher runs with fewer k-points give the states these energies in meV per Ir, by the share of Ir–Ir pairs that are opposed: none at 3.26 Å, half at 3.74 Å and all at 5.29 Å, −7.4; this order (none at 3.26 Å, half at 3.74 Å and none at 5.29 Å), −3.9; parallel, 0; none at 3.26 Å, none at 3.74 Å and all at 5.29 Å, +1.1; all at 3.26 Å, half at 3.74 Å and half at 5.29 Å (0.2 μB on Ir), +27. With each relaxed and with the full k-points, this state lies 6.2 meV per Ir below parallel spins. The order that is lowest in the list ends 0.5 meV per Ir above this one. The list leaves out further states, from +14.0 up.", "Band gap (vdW-DF2): none, so it is a metal. The density of states at the Fermi level, averaged over about 0.1 eV, is 0.33 per eV per atom."]}, "run_times": {"this_calculation": ["VASP, vdW-DF2 single point, 10 runs (10 atoms): from 32 s (120 k-points, light settings) to 3.1 min (384 k-points, spin-polarised) on 16 vCPUs, summing to 13 min.", "VASP, vdW-DF2 single point, 12 runs (spin-polarised): from 80 s to 29 min (both of those: 20 atoms, 60 k-points, light settings) on 32 vCPUs, summing to 79 min.", "The learned potential PET-OMat, finite-difference Hessian to precondition DFT's relaxation, 3 runs: from 10 s to 13 s (both of those: 20 atoms) on 4 vCPUs (Intel Xeon), summing to 34 s.", "VASP, vdW-DF2 relaxation (10 atoms, 162 k-points, spin-polarised, 4 steps): 6.0 min on 16 vCPUs (AMD EPYC).", "VASP, vdW-DF2 relaxation, 2 runs (20 atoms, spin-polarised, 4 steps): 11 min (81 k-points) and 13 min (80 k-points) on 32 vCPUs.", "VASP, vdW-DF2 single point with band energies (20 atoms, 192 k-points, bands at 112 k-points, spin-polarised): 11 min on 32 vCPUs (Intel Xeon).", "Together these used 66 vCPU-hours."]}}